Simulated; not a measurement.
{"title": "A matched pair for the selective deposition of Mo: MoOF₄, with no inhibitor, on Mo(110) and on ZrO₂", "precursor": "MoOF₄ [tetrafluorooxomolybdenum]", "co-reactant": "H₂ [hydrogen]", "series": ["Selective deposition: each precursor, with no inhibitor, on two surfaces. The first is bare Mo(110), and the second is hydroxylated monoclinic ZrO₂(-111), with 4.5 bridging OH per nm²", "Selective deposition: MoOF₄ [tetrafluorooxomolybdenum], with no inhibitor, on two surfaces. The first is bare Mo(110), and the second is each member in turn"], "method": "Plane-wave PAW DFT, on periodic slabs. Learned potentials quenched any glass and proposed the poses and paths, and r²SCAN+rVV10 refined the lowest, so it gives the structures, bond lengths and charges. The other functionals' energies are single points on those structures, with hybrids only where the slab has a gap. A lower pose or path may exist, and only a few sorts of first reaction were searched.", "known_errors": "Such calculations failed our test of whether they predict a measured selectivity. A kinetic rule, which we fixed beforehand, turned their energies into a call of growth on one surface, on the other, or with no selectivity. It was right for 22 of 50 published cases (44%), where always saying “no selectivity” is right for 25. Of the 25 selective cases it got 6 and had 3 backwards, and it called 9 of the other 25 selective. Where all the functionals agreed it was right for 19 of 38. On 24 further cases it got 11, as does that same guess. This tests the slabs, the energies and that rule together, and says nothing of any one energy's accuracy. The simpler comparisons of rates that are given here weren't tested themselves, and neither they nor the methods' agreement should be read as a forecast of whether or where a film grows. Each surface is one small, ideal patch, which is taken to stay as it is. A rate is that of the most reactive site that was found, however scarce, so a face with few such sites can seem as reactive as one with many. Steps, grain boundaries, dirt, later reactions, the precursor's decomposition in the gas and the growth of nuclei are left out, so a ratio of first steps' rates isn't a film's selectivity. This method's transition states missed our check against measurements: r²SCAN+rVV10 put 18 of 19, mostly of small molecules on silicon and metals, lower against the gas than experiments do, and was off by 0.38 eV on average (76% of their mean size, or 3.7 decades in a rate at 250 °C), and rev-vdW-DF2 by 0.30 eV (59%). A second check judged r²SCAN+rVV10's mean errors by pass marks that we fixed beforehand. Its measurements are mostly of small molecules, and its desorptions mostly of weakly bound ones, near 200 K. The 55 free-energy barriers to desorption from metals were 22% off, mostly too high, which passes, but is no better than guessing one value for all (rev-vdW-DF2 was 30% off, mostly too low, and misses). Without Au and Ag r²SCAN+rVV10's error is 32%, which would miss. The 31 on bare oxides and graphite were 18% off, which passes (rev-vdW-DF2 was 29% off, and misses). The 20 prefactors of desorption were 1.5 decades off, mostly too high, which only just passes, but is no better than guessing one value for all. The 16 free-energy barriers to a first reaction on metals were 26% off, mostly too low, which misses (rev-vdW-DF2 was 26% off, mostly too low, and misses). The 14 free-energy barriers to a layer's decomposition on metals were 51% off, mostly too high, which misses, and is no better than guessing one value for all (rev-vdW-DF2 was 50% off, and misses). The worst was four times too high, in a perfect layer that left its fragments no free site, and 3 more layers gave no value. The 10 chances that a precursor reacts at a collision were 4.2 decades off, too high in 8, which misses, and is no better than guessing one value for all (rev-vdW-DF2 was 4.0 decades off, too high in 8, and misses). About half of those references are our estimates from the dose that saturates a face, whereas the calculation is for its best site. The 12 chances that H₂ or CH₄ reacts at a collision with a metal were 1.6 decades off, too high in 12, which passes (rev-vdW-DF2 was 1.0 decades off, too high in 10, and passes). The 43 full layers' densities were 27% off, which misses. On metals the outcome was right for 42 of 43 molecules that react on heating, and 18 of 27 that leave whole, which misses. Another 5 of its slowest cases hadn't ended. No rate was checked for a precursor of Mo, Ru or Hf, on a native oxide, or for any precursor on a layer.", "definitions": "Energies are electronic ones, in eV, with no zero-point term. A binding energy, a top and a reaction energy count from the surface and the molecule apart, and are negative where they lie lower. A reaction's top is its highest saddle, or what stands in for one, and its products may lie higher still. Its barrier is that top above the whole molecule's bound state, as it's given. No barrier was searched between that state and the gas or a path's start, so the desorption barrier is taken as the binding's size. A reaction's values are those of the site where its path was followed, and its product may lie lower at another. A table of the fastest reaction's rates takes each method's own fastest at each temperature. A star marks what is bound to the surface, and ·H a molecule or ligand that has taken up a hydrogen.", "rates": {"about": "Rates are by transition-state theory, from each named method's energies on r²SCAN+rVV10's structures, with a value for each temperature. The spread is the range of the methods' logarithms. rev-vdW-DF2 and optB88-vdW are close kin, so their agreement shows little. Gases are ideal, with their translation, rigid rotation, symmetry number and spin. Calculated vibrations are r²SCAN+rVV10's harmonic ones, of the whole molecule and of the surface's light atoms that it engages. A small imaginary one counts as real, and any under 50 cm⁻¹ is raised to that. Estimated vibrations come from a rule of ours, which turns a gas's rigid motions into soft vibrations and is fitted to calculated ones, so their prefactors are only typical ones. On 919 calculated states, most of them outside that fit, it misses the free energy's thermal part by 12% on average (about 13-fold in a rate at 280 °C), and by far more with bulky ligands, so it's shifted to match a like calculated state where there is one. Where H₂ meets a precursor's fragment, the estimate for a top or an added product is instead the median of the like calculated ones, which misses those by 7% on average. Every site is taken to cover 0.2 nm², to match the calculated one, to ignore its neighbours and to trap each molecule that strikes it while it's empty. Desorption follows from that by detailed balance. “At once” marks a constant over kT/h, about 10¹³ s⁻¹, where this theory fails and no spread is given. A reaction's rate is how fast an unreacted site is converted for good, if that were its only reaction. A product can fall back until its by-product leaves, or until a further step uses it up, which is assumed to take a second. Only the time that a site spends unreacted is counted, so a rate can exceed that step's. An H atom that splits off an arriving molecule on a metal is assumed not to return. The rate includes the wait for a molecule, so it can't exceed the collisions, and methods that all reach that limit may still differ on the barrier. Tunnelling, other conformers and a weakly bound molecule's free gliding are left out, so the spread isn't the whole error. These are single steps on an ideal face, and not rates of growth.", "celsius": [250, 400, 550], "pressures_Pa": {"precursor": 10, "co-reactant": 100}}, "surfaces": {"Mo(110)": {"is": "bare Mo(110)", "work_function_eV": {"r²SCAN+rVV10": 4.74}}, "ZrO₂": {"is": "hydroxylated monoclinic ZrO₂(-111), with 4.5 bridging OH per nm²", "note": "Every OH bridges two Zr, whereas half of those on the like face of HfO₂ are terminal, so the two differ in their sites as well as their cation.", "slab's_band_edges_from_the_vacuum_eV": {"r²SCAN+rVV10": {"highest_filled": -6.52, "lowest_empty": -2.09}, "HSE06-D3(BJ)": {"highest_filled": -7.22, "lowest_empty": -1.67}}}}, "precursor_on_the_clean_surfaces": {"Mo(110)": {"cell": "1.12 nm², 64 atoms before the gas, 3×3 k-points and 570 eV", "whole_molecule": "No adsorbed state in which it stays whole is given.", "fastest_reaction_by_r²SCAN+rVV10_at_400_C": {"equation": "MoOF₄ → MoOF₃* + F*", "doubts": ["Some of these results are doubtful; see the notes after them."], "sort": "scission of its Mo–F bond", "bader_charge_of_the_gas's_atoms_at_its_end_e": -2.09, "reaction_energy_eV": {"r²SCAN+rVV10": -4.78, "rev-vdW-DF2": -4.22, "optB88-vdW": -4.32, "spread": "0.56 eV (12%)"}, "vibrations": "calculated", "notes_on_the_results": {"doubts": ["No barrier was found on the path to its product, so its rate is an upper limit.", "Its reaction energy is that of a lower form of the product, to which no way was calculated."]}}, "log10_rate_of_the_fastest_reaction_per_site_per_second": {"r²SCAN+rVV10": [4.2, 4.2, 4.1], "rev-vdW-DF2": [4.2, 4.2, 4.1], "optB88-vdW": [4.2, 4.2, 4.1], "spread": [0.0, 0.0, 0.0]}, "other_reactions": [{"equation": "MoOF₄ → MoF₄* + O*", "doubts": ["Some of these results are doubtful; see the notes after them."], "r²SCAN+rVV10": {"top_eV": -4.09, "reaction_energy_eV": -5.01}, "notes_on_the_results": {"doubts": ["Another proposed path, which might be lower, came to nothing in DFT.", "One of its bonds parts where no saddle was located, so its saddle is that of another stage."]}}], "notes_on_the_results": {"doubts": ["No bound state of the whole molecule was found, as the poses that DFT relaxed reacted."]}}, "ZrO₂": {"cell": "1.33 nm², 126 atoms before the gas, 1×1 k-points and 570 eV", "doubts": ["Some of these results are doubtful; see the notes after them."], "whole_molecule": {"held_by": "2 bonds between its F and the face's Zr, 2 bonds between its Mo and the face's O, 1 hydrogen bond between its F and the face's H and 1 hydrogen bond between its O and the face's H", "shortest_distances_Å": {"its F to the face's Zr": 2.07, "its Mo to the face's O": 1.96, "its F to the face's H": 2.15}, "its_most_stretched_bond": "Mo–F, by 20%", "bader_charge_of_the_bound_molecule_e": -0.48, "binding_energy_eV": {"r²SCAN+rVV10": -3.1, "rev-vdW-DF2": -2.55, "optB88-vdW": -2.73, "HSE06-D3(BJ)": -3.17, "ωB97M-V": -3.14, "spread": "0.62 eV (20%)"}, "vibrations": "calculated", "desorption": {"log10_prefactor_per_second_at_400_C": 18.1, "log10_rate_constant_per_second": {"r²SCAN+rVV10": [-10.5, -4.1, -0.1], "rev-vdW-DF2": [-5.2, 0.1, 3.3], "optB88-vdW": [-6.9, -1.3, 2.2], "HSE06-D3(BJ)": [-11.1, -4.6, -0.5], "ωB97M-V": [-10.8, -4.4, -0.3], "spread": [5.9, 4.7, 3.8]}}}, "fastest_reaction_by_r²SCAN+rVV10_at_400_C": {"equation": "O–H* + MoOF₄ → O–MoOF₃* + HF", "sort": "exchange of its F with the face's O–H", "lengths_at_its_top_Å": {"O–H, parting": 1.38, "H–F, forming": 1.03, "Mo–O, forming": 1.91}, "barrier_eV": {"r²SCAN+rVV10": 0.84, "rev-vdW-DF2": 0.75, "optB88-vdW": 0.79, "HSE06-D3(BJ)": 0.82, "ωB97M-V": 0.93, "spread": "0.18 eV (21%)"}, "top_eV": {"r²SCAN+rVV10": -2.27, "rev-vdW-DF2": -1.8, "optB88-vdW": -1.94, "HSE06-D3(BJ)": -2.35, "ωB97M-V": -2.22, "spread": "0.55 eV (24%)"}, "reaction_energy_with_the_by_product_in_the_gas_eV": {"r²SCAN+rVV10": -2.24, "rev-vdW-DF2": -1.9, "optB88-vdW": -2.02, "HSE06-D3(BJ)": -2.52, "ωB97M-V": -2.36, "spread": "0.62 eV (28%)"}, "desorption_barrier_of_the_by_product_eV": {"r²SCAN+rVV10": 0.93, "rev-vdW-DF2": 0.8, "optB88-vdW": 0.84, "HSE06-D3(BJ)": 0.82, "ωB97M-V": 0.86, "spread": "0.13 eV (14%)"}, "vibrations": "calculated", "log10_prefactor_per_second_at_400_C": 12.9, "notes_on_the_results": {"doubts": ["A path with a saddle 0.36 eV lower was passed over, for its poorer product or its other stages."]}}, "log10_rate_of_the_fastest_reaction_per_site_per_second": {"r²SCAN+rVV10": [4.2, 4.2, 4.1], "rev-vdW-DF2": [4.2, 4.2, 4.1], "optB88-vdW": [4.2, 4.2, 4.1], "HSE06-D3(BJ)": [4.2, 4.2, 4.1], "ωB97M-V": [4.1, 4.2, 4.1], "spread": [0.1, 0.0, 0.0]}, "other_reactions": [{"equation": "MoOF₄ → MoOF₃* + F*", "r²SCAN+rVV10": {"top_eV": -1.66, "reaction_energy_eV": -1.77}, "notes_on_the_results": {"doubts": ["At 400 °C its product mostly falls back."]}}, {"equation": "O–H* + MoOF₄ → O–MoF₄(OH)*", "r²SCAN+rVV10": {"top_eV": -1.57, "reaction_energy_eV": -2.81}, "notes_on_the_results": {"doubts": ["At 400 °C its product mostly falls back."]}}], "notes_on_the_results": {"doubts": ["The face has rearranged under the bound molecule, in that 1 of its Zr–O bonds parted. The binding includes that, and no barrier to it was searched for."]}}}, "co_reactant_on_the_clean_surface": {"Mo(110)": {"cell": "1.12 nm², 64 atoms before the gas, 3×3 k-points and 510 eV", "whole_molecule": {"held_by": "2 bonds between its H and the face's Mo", "shortest_distances_Å": {"its H to the face's Mo": 1.88}, "its_most_stretched_bond": "H–H, by 17%", "bader_charge_of_the_bound_molecule_e": -0.17, "binding_energy_eV": {"r²SCAN+rVV10": -0.5, "rev-vdW-DF2": -0.4, "optB88-vdW": -0.35, "spread": "0.15 eV (30%)"}, "vibrations": "calculated", "desorption": {"log10_prefactor_per_second_at_400_C": 14.4, "log10_rate_constant_per_second": {"r²SCAN+rVV10": [10.2, 11.2, 11.7], "rev-vdW-DF2": [11.1, 11.9, 12.3], "optB88-vdW": [11.6, 12.3, 12.6], "spread": [1.4, 1.1, 0.9]}}}, "fastest_reaction_by_r²SCAN+rVV10_at_400_C": {"equation": "H₂ → H* + H*", "doubts": ["Some of these results are doubtful; see the notes after them."], "sort": "scission of its H–H bond", "lengths_at_its_top_Å": {"H–H, parting": 1.06}, "bader_charge_of_the_gas's_atoms_at_its_end_e": -0.98, "barrier_eV": {"r²SCAN+rVV10": 0.05, "rev-vdW-DF2": 0.07, "optB88-vdW": 0.08, "spread": "0.03 eV"}, "top_eV": {"r²SCAN+rVV10": -0.45, "rev-vdW-DF2": -0.34, "optB88-vdW": -0.27, "spread": "0.18 eV (40%)"}, "reaction_energy_eV": {"r²SCAN+rVV10": -1.62, "rev-vdW-DF2": -1.41, "optB88-vdW": -1.33, "spread": "0.29 eV (18%)"}, "vibrations": "calculated", "log10_prefactor_per_second_at_400_C": 13.0, "notes_on_the_results": {"doubts": ["By r²SCAN+rVV10 at 400 °C its H could return within a second, so its rate holds only if that H is carried off."]}}, "log10_rate_of_the_fastest_reaction_per_site_per_second": {"r²SCAN+rVV10": [6.2, 6.2, 6.1], "rev-vdW-DF2": [6.2, 6.1, 6.0], "optB88-vdW": [6.2, 6.0, 5.9], "spread": [0.0, 0.2, 0.2]}}}, "co_reactant_on_what_the_precursor_leaves_at_250_C": {"ZrO₂": {"the_fragment": "It's the product of O–H* + MoOF₄ → O–MoOF₃* + HF. The fragment is taken as given. By r²SCAN+rVV10 at 250 °C and 10 Pa it forms at 10^4.2 s⁻¹ for each site. An atom that is called the face's may be the fragment's.", "cell": "1.33 nm², 130 atoms before the gas, 1×1 k-points and 570 eV", "doubts": ["Some of these results are doubtful; see the notes after them."], "whole_molecule": {"held_by": "no bond or hydrogen bond, going by distances", "shortest_distances_Å": {"its H to the face's Zr": 2.5}, "bader_charge_of_the_bound_molecule_e": 0.01, "binding_energy_eV": {"r²SCAN+rVV10": -0.13, "rev-vdW-DF2": -0.09, "optB88-vdW": -0.11, "HSE06-D3(BJ)": -0.17, "ωB97M-V": -0.11, "spread": "0.08 eV (62%)"}, "vibrations": "calculated", "desorption": {"log10_rate_constant_per_second": {"r²SCAN+rVV10": ["at once", "at once", "at once"], "rev-vdW-DF2": ["at once", "at once", "at once"], "optB88-vdW": ["at once", "at once", "at once"], "HSE06-D3(BJ)": ["at once", "at once", "at once"], "ωB97M-V": ["at once", "at once", "at once"]}}}, "fastest_reaction_by_r²SCAN+rVV10_at_400_C": {"equation": "MoOF₃* + H₂ → MoHOF₂* + HF", "doubts": ["Some of these results are doubtful; see the notes after them."], "sort": "transfer of its hydrogen to the fragment's F", "lengths_at_its_top_Å": {"H–H, parting": 1.32, "H–F, forming": 0.96, "Mo–H, forming": 1.77}, "barrier_eV": {"r²SCAN+rVV10": 1.35, "rev-vdW-DF2": 1.23, "optB88-vdW": 1.3, "HSE06-D3(BJ)": 1.15, "ωB97M-V": 1.28, "spread": "0.20 eV (15%)"}, "top_eV": {"r²SCAN+rVV10": 1.23, "rev-vdW-DF2": 1.15, "optB88-vdW": 1.19, "HSE06-D3(BJ)": 0.98, "ωB97M-V": 1.17, "spread": "0.25 eV (20%)"}, "reaction_energy_with_the_by_product_in_the_gas_eV": {"r²SCAN+rVV10": 1.54, "rev-vdW-DF2": 1.4, "optB88-vdW": 1.48, "HSE06-D3(BJ)": 1.24, "ωB97M-V": 1.35, "spread": "0.30 eV (19%)"}, "desorption_barrier_of_the_by_product_eV": {"r²SCAN+rVV10": 0.48, "rev-vdW-DF2": 0.41, "optB88-vdW": 0.43, "HSE06-D3(BJ)": 0.44, "ωB97M-V": 0.42, "spread": "0.07 eV (15%)"}, "vibrations": "calculated", "log10_prefactor_per_second_at_400_C": 12.2, "notes_on_the_results": {"doubts": ["Its saddle is very loose, or another motion's."]}}, "log10_rate_of_the_fastest_reaction_per_site_per_second": {"r²SCAN+rVV10": [-9.2, -6.3, -4.4], "rev-vdW-DF2": [-8.4, -5.6, -3.9], "optB88-vdW": [-8.9, -6.0, -4.2], "HSE06-D3(BJ)": [-6.8, -4.4, -2.9], "ωB97M-V": [-8.6, -5.8, -4.0], "spread": [2.4, 1.9, 1.5]}, "other_reactions": [{"equation": "MoOF₃* + H₂ → MoHF₃(OH)*", "r²SCAN+rVV10": {"top_eV": 1.28, "reaction_energy_eV": 0.11}, "notes_on_the_results": {"doubts": ["At 400 °C its product mostly falls back."]}}], "notes_on_the_results": {"doubts": ["The face has rearranged under the bound molecule, in that 1 of its Zr–O bonds parted. The binding includes that, and no barrier to it was searched for."]}}}, "comparison": {"about": "These are calculated steps on ideal slabs, and no forecast of whether or where a film grows, even where the methods agree. A rule that we built on such steps called 22 of 50 published cases of selective deposition rightly (44%), where always saying “no selectivity” gets 25. What follows comes from the same states as the rates above. The precursor's uptake is how often an empty site gains it for at least a second. Where the bound molecule stays that long, every collision is assumed to count, less any that a calculated saddle before that state turns back. Otherwise it's the collisions times the chance of its likeliest reaction that leaves its central atom there. It has a range where a product can fall back or carry that atom off, or where the whole molecule, if it ignored its neighbours, would fill most sites but leaves within a second, as the further step that uses that state up takes a second or no time. Where r²SCAN+rVV10 has a by-product leave within that second, its calculated exit is the further step, and gives no range.", "log10_of_the_precursor's_uptake_on_Mo(110)_over_that_on_ZrO₂": {"r²SCAN+rVV10": [0.0, 0.0, 0.0], "rev-vdW-DF2": [0.0, 0.0, 0.0], "optB88-vdW": [0.0, 0.0, 0.0], "spread": [0.0, 0.0, 0.0]}, "at_400_C": "By r²SCAN+rVV10, on Mo(110) the precursor is taken up by reacting (MoOF₄ → MoOF₃* + F*), at about 10^4 s⁻¹. On Mo(110) DFT didn't search for a barrier on the way to that path's start, so the rate may be too high. On ZrO₂ the precursor binds by 3.1 eV and stays, and is assumed to be taken up at every collision, which is an upper limit, as any barrier on its way in is left out. On ZrO₂ the face has to rearrange to reach its bound state. Its calculated uptake is within tenfold on the two by all 3 methods. It's over 1 s⁻¹ on both by all 3 methods."}, "run_times": {"about": "Measured hours of all the calculations that this pair draws on, most of which other records share. A card is a GPU.", "programs": ["dft", "dft", "PET-MAD-S 1.6.0", "simple-dftd3 1.7"], "r²SCAN+rVV10": {"core_hours": 371.76}, "rev-vdW-DF2": {"core_hours": 38.95}, "optB88-vdW": {"core_hours": 43.0}, "HSE06-D3(BJ)": {"core_hours": 89.84}, "ωB97M-V": {"core_hours": 309.06}, "searches, and other runs": {"core_hours": 223.22, "card_hours": 0.14}}}